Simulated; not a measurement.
{"formula": "Zr5BN4", "space_group": "I4/m", "property": "optical response and colour of a metal", "method": {"name": "r²SCAN", "program": "dft", "known_error": "In our tests on 21 metals, its reflectance near 633 nm missed the measured one by 4 percentage points in the median, but by 19 to 28 in copper, TiN and AuAl₂, and in an earlier test by 38 in VN."}, "notes": ["The spectrum is that of independent particles, without local fields or spin–orbit coupling. The free electrons' damping isn't calculated, but taken as 0.1 eV. The transitions between bands are smeared by 0.1 eV, and their lifetimes, which would smooth peaks and dips, are left out.", "A reflectance is a flat surface's at normal incidence, and the colour is that of its mirror reflection in daylight. They and ε are means over polarisations. The film is free-standing and has that mean ε, and the sunlight is AM1.5G. The sphere is far smaller than the wavelength, and a value for a range is a mean over photon energy.", "The lowest plasmon is taken as the first energy at which ε₁ rises through zero with an ε₂ under 2, or under 5 if that zero is sharp. The strongest peak of energy loss can lie far higher. Over 8 eV ε₁ often grazes zero, so the plasmon can be many eV wide, and another zero could have counted. Its energy hasn't been tested against measurement."], "structure": {"cell": {"a": 7.36, "c": 4.629}, "sites": [["Zr", "2a", 0, 0, 0], ["Zr", "8h", 0.1989, 0.4009, 0], ["B", "2b", 0, 0, 0.5], ["N", "8h", 0.1024, 0.6983, 0]], "relaxed_in": "r²SCAN", "starting_structure": "a calculated one from the Alexandria database"}, "values": {"unscreened_plasma_energy_of_free_electrons_eV": 5.72, "least_unscreened_plasma_energy_over_polarisations_eV": 5.28, "polarisation_of_plasmon_and_onset": "along c", "lowest_plasmon_eV": 14.35, "interband_onset_eV": null, "reflectance_percent": {"450 nm": 29, "550 nm": 31, "633 nm": 45, "650 nm": 49}, "permittivity_at_633_nm": {"ε1": -2.4, "ε2": 5.2}, "interband_ε2": {"0.5 eV": 59, "0.75 eV": 30, "1 eV": 13, "1.25 eV": 8.4, "1.5 eV": 5.6, "2 eV": 4.8, "3 eV": 5.9, "5 eV": 9.4}, "plasmonic_quality_−ε1/ε2_at_633_nm": 0.47, "colour_CIELAB": {"L*": 64, "a*": 9, "b*": 7, "C*": 11}, "sunlight_absorbed_by_an_opaque_piece_percent": 40, "daylight_through_a_10_nm_film_percent": 57, "width_of_hyperbolic_range_eV": 0.0, "absorption_of_a_small_sphere_in_water_um2_per_um3": {"400 to 700 nm": 29, "700 to 1350 nm": 7.9}, "mean_interband_ε2_from_800_to_2500_nm": 21}, "ground_state": {"method": "r²SCAN", "program": "dft", "energy_above_hull_meV_per_atom": 20, "magnetic_order": "none"}, "notes_on_the_results": {"notes": ["The free electrons' plasma energy is 5.72 eV (5.3 across c and 6.5 along c). The plasmon is given for light polarised along c, where the crystal conducts best. That polarisation's ε₁ first rises through zero at 2.19 eV, but with an ε₂ of 5.7 that is too damped to count as a plasmon. The lowest zero that is sharp, or has little loss, is the plasmon at 14.35 eV.", "Up to 8 eV, the mean ε₂ of the transitions between bands has a local peak of 9.5 at 5.1 eV. For light polarised along c, the ε₂ of the transitions between bands is already over 1 at 0.3 eV, the lowest energy that is looked at, so no onset is given. A clear window, in which it stays under 1 just above the plasmon, is looked for only where the plasmon lies under 5 eV.", "Between 0.5 and 5 eV, a small sphere of it in water absorbs with its most prominent peak at 1.90 eV, where its cross-section for each volume is 40 μm² per μm³ and ε is −3.2 + 4.9i. The sphere's plasmon needs ε₁ near −3.5 and a small ε₂."]}, "run_times": {"this_property": ["r²SCAN single point with independent-particle optics (10 atoms, 500 k-points, 66 empty bands): 33 min on 4 vCPUs (AMD EPYC)."]}}